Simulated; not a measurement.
{"formula": "KSrVO4", "space_group": "Pnma", "property": "electric field gradients and quadrupole couplings", "method": {"name": "r²SCAN", "program": "dft", "known_error": "In our tests on 74 crystals, 83 quadrupole couplings of various elements lay typically 10% from the measured ones, and within 25% four times in five, though small ones can be far off."}, "notes": ["The gradients are for atoms at rest. Vzz is the tensor's principal value of largest size. A coupling is the size of eQVzz/h, for the isotope's tabulated quadrupole moment Q (Stone, IAEA, INDC(NDS)-0833, 2021). A site's number counts its element's sites in the structure's order.", "The remaining notes are on the crystal's structure and ground state.", "In a chromate or an alkali metal's vanadate, the gap in r²SCAN can be too wide, as four were by 15 to 23% in our tests."], "caution": "Some of these results are doubtful; see the notes after them.", "structure": {"cell": {"a": 7.437, "b": 5.815, "c": 9.974}, "sites": [["K", "4c", 0.1531, 0.25, 0.0782], ["Sr", "4c", -0.0007, 0.25, 0.699], ["V", "4c", 0.2234, 0.25, 0.4168], ["O", "4c", 0.3173, 0.25, 0.5742], ["O", "4c", 0.4977, 0.25, 0.0636], ["O", "8d", 0.213, 0.5076, 0.831]], "relaxed_in": "r²SCAN", "starting_structure": "a measured one from the Crystallography Open Database"}, "values": {"sites": {"K": {"Vzz_1e21_V_per_m2": -1.28, "asymmetry": 0.65, "isotope": "39K", "quadrupole_coupling_size_MHz": 1.87, "highest_NQR_line_MHz": 0.997}, "Sr": {"Vzz_1e21_V_per_m2": -6.73, "asymmetry": 0.97, "isotope": "87Sr", "quadrupole_coupling_size_MHz": 49.6, "highest_NQR_line_MHz": 7.6}, "V": {"Vzz_1e21_V_per_m2": 1.05, "asymmetry": 0.16, "Vzz_axis": "at 32° to its shortest bond (to O)", "isotope": "51V", "quadrupole_coupling_size_MHz": 1.32, "highest_NQR_line_MHz": 0.281}, "O1": {"Vzz_1e21_V_per_m2": 1.3, "asymmetry": 0.28, "isotope": "17O", "quadrupole_coupling_size_MHz": 0.806, "highest_NQR_line_MHz": 0.238}, "O2": {"Vzz_1e21_V_per_m2": 0.75, "asymmetry": 0.1, "isotope": "17O", "quadrupole_coupling_size_MHz": 0.461, "highest_NQR_line_MHz": 0.138}, "O3": {"Vzz_1e21_V_per_m2": 1.12, "asymmetry": 0.64, "isotope": "17O", "quadrupole_coupling_size_MHz": 0.694, "highest_NQR_line_MHz": 0.195}}}, "ground_state": {"method": "r²SCAN", "program": "dft", "energy_above_hull_meV_per_atom": 0, "magnetic_order": "none"}, "notes_on_the_results": {"notes": ["By Löwdin's projections, V's d orbitals hold 3.35 electrons, and dxy + dx²−y² − (dxz + dyz)/2 − dz² is 0.00, with z along the axis of Vzz. These counts move charge from anions to cations, so they compare only between sites with like neighbours, and to about 0.03 electron. A positive imbalance makes Vzz more positive, but uneven p orbitals, which aren't counted, often outweigh it.", "Where the asymmetry is near 1, Vzz's sign and axis say little."]}, "run_times": {"this_property": ["r²SCAN single point with electric field gradients (28 atoms, 90 k-points): 11 s on 16 vCPUs (AMD EPYC).", "r²SCAN single point (28 atoms, 90 k-points): 20 s on 16 vCPUs (AMD EPYC).", "Together these used 8.3 vCPU-minutes."]}}